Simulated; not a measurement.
{"formula": "Hg3HfSe2Cl6", "space_group": "P2_1/c", "property": "lattice thermal conductivity", "of": {"temperature_K": 600}, "method": {"name": "the phonons' Boltzmann equation with three-phonon, four-phonon and isotope scattering, and wave-like tunnelling between branches, on forces from r²SCAN+rVV10", "program": "The DFT code, phono3py 4.13 and FourPhonon 1.3, with our own scripts for the force constants", "known_error": "In our tests near 300 K, some in PBEsol, crystals that were too anharmonic for this method or had imaginary modes came out at 0.3 to 4 times the measured value."}, "notes": ["An element's sites are numbered in the order in which the structure lists them.", "Wavevectors q are in the reciprocal axes of the conventional cell.", "The values leave out spin–orbit coupling.", "The remaining notes are on the crystal's structure and ground state.", "The gap of a halide in r²SCAN+rVV10 is typically 25 to 35% too narrow, by our tests."], "caution": "Some of these results are doubtful; see the notes after them.", "values": {"conductivity_W_per_m_K": null}, "structure": {"cell": {"a": 6.525, "b": 7.512, "c": 13.135, "beta": 92.38}, "sites": [["Hg", "2a", 0, 0, 0], ["Hg", "4e", 0.0027, 0.1978, 0.2644], ["Hf", "2d", 0.5, 0, 0.5], ["Se", "4e", 0.1891, 0.539, 0.67], ["Cl", "4e", 0.1804, 0.6462, 0.9417], ["Cl", "4e", 0.3515, 0.0572, 0.6653], ["Cl", "4e", 0.3646, 0.2175, 0.9319]], "relaxed_in": "r²SCAN+rVV10", "starting_structure": "a measured one from the Crystallography Open Database"}, "ground_state": {"method": "r²SCAN+rVV10", "program": "dft", "energy_above_hull_meV_per_atom": 0, "magnetic_order": "none"}, "notes_on_the_results": {"notes": ["The conductivity isn't settled, since at 600 K the calculated widths of its phonons are on average 14.4% of their frequencies, and we trust this perturbation theory only up to 8%. Without four-phonon scattering, whose calculated rates are unsure once they are so high, the mean width would be 8.0%. The fitted force constants give no imaginary phonon.", "Much of the heat would pass by tunnelling between modes, which this method overestimates in a crystal of weakly bound layers, chains or molecules. The solution itself came to 0.34 W/(m K), as a mean over directions. That and the figures below may be far off, and count as no values. In our tests, crystals that were too anharmonic mostly came out at 0.4 to 0.9 times their measured conductivities, but CuI at 4 times. The force constants were fitted to the forces in 70 randomly displaced supercells, with Born charges found by perturbation theory with r²SCAN.", "By direction, the solution came to 0.28 W/(m K) along a, 0.37 along b and 0.38 along c. The lowest isn't settled, since much of it is tunnelling between modes, which this method overestimates across weakly bound layers or chains.", "The heat capacity is 1.53 MJ/(m³ K). In displacements as large as classical thermal motion's, the cubic forces are 28% of the harmonic ones. The strongest bonds set that figure, which says little of a loosely held atom. Over all the modes, most of which carry little heat, the phonons' widths are on average 14.4% of their frequencies, and would be 8.0% without four-phonon scattering. Four-phonon collisions make 34% of the scattering of those that carry the heat.", "Half of the heat is carried by phonons below 17 cm⁻¹, and nine tenths below 73, in a spectrum that reaches 331 and whose widest gap runs from 192 to 222. Half is carried by free paths of over 6.6 nm, in modes that hold 0.46% of the heat capacity. Half is carried by phonons that are faster than 1.2 km/s, and half by those that live longer than 5.0 ps. These medians follow whichever modes still carry the heat, so more scattering can raise them.", "By frequency, in steps of 20 cm⁻¹ from zero, the shares of the heat are 59, 22, 7, 3, 2, 0, 0, 1 and 1%, with 5% above 180. By branch, counted from the lowest at each wavevector, the first 6 carry 30, 22, 17, 3, 2 and 1%, and the other 66 together 26%.", "These are the 8 modes with the largest shares of the heat on this mesh of 315 wavevectors, each with its number of equivalent wavevectors, its frequency, speed and lifetime, and their joint share: branch 1 at q = (0, 1/7, 1/5), ×4, 9 cm⁻¹, 1.8 km/s, 15 ps, 4.0%; branch 3 at q = (0, 0, 1/5), ×2, 14 cm⁻¹, 2.7 km/s, 12 ps, 3.6%; branch 1 at q = (0, 0, 1/5), ×2, 7 cm⁻¹, 1.5 km/s, 31 ps, 2.9%; branch 3 at q = (1/9, 0, 0), ×2, 14 cm⁻¹, 2.3 km/s, 9.9 ps, 2.7%; branch 2 at q = (1/9, 1/7, 0), ×4, 12 cm⁻¹, 1.7 km/s, 9.8 ps, 2.5%; branch 3 at q = (0, 1/7, 0), ×2, 15 cm⁻¹, 2.3 km/s, 7.0 ps, 2.1%; branch 1 at q = (0, 1/7, 0), ×2, 7 cm⁻¹, 1.1 km/s, 28 ps, 2.1%; branch 2 at q = (0, 1/7, 0), ×2, 11 cm⁻¹, 1.7 km/s, 13 ps, 2.0%. The modes nearest Γ also stand for the longer waves that the mesh misses, so their shares, and those of the lowest frequencies, depend on the mesh. The four-phonon rates are sampled at random, so the lifetime and share of a mode that is scattered mostly that way can be far off.", "It would be 27% higher without four-phonon scattering, the same with one isotope of each element, and the same by relaxation times. Tunnelling between modes gives 56% of it, or 0.19 W/(m K), which is left out of the shares of the heat above. Our own correction for the longest sound waves, which phono3py's mesh samples poorly, gives 7% of the conductivity. In grains of 100 nm, whose walls scatter every phonon, it is 0.33 W/(m K), or 97% as much. That includes 0.19 W/(m K) of tunnelling, which was calculated again with the walls' scattering added to the modes' widths. Of the heat in those grains, tunnelling aside, half is carried below 19 cm⁻¹ and nine tenths below 79, and the lowest three branches carry 65%. Tunnelling isn't calculated again for the mean values without four-phonon scattering and with one isotope of each element, but is held at 0.19 W/(m K).", "By the fitted force constants, the lowest optical mode at Γ is 26 cm⁻¹, with 92% of its kinetic energy on Hg (92% on Hg2); and the lowest mode of the waves that double the cell, at q = (1/2, 1/2, 1/2), is 16 cm⁻¹, with 61% of its kinetic energy on Hg (33% on Hg2 and 28% on Hg1), 16% on Se and 13% on Cl. Under 40 cm⁻¹ the fit can be off by tens of cm⁻¹, and can hide a weak instability. A mode can be low because its atoms are heavy, so these shares needn't show which atom is held most loosely.", "At 600 K its phonons are strongly damped. Heat then also shifts their frequencies, which is left out, and can change the value by a third or more.", "A separate calculation of its harmonic spectrum, by frozen waves, found no imaginary mode at its own wavevectors."]}, "run_times": {"this_property": ["Drawing of randomly displaced supercells: 2 s on 4 vCPUs (AMD EPYC).", "r²SCAN+rVV10 single point, 74 runs: from 9 s (72 atoms, 2 k-points) to 62 s (120 atoms, 6 k-points) on 16 vCPUs, summing to 27 min.", "r²SCAN DFPT permittivity and Born charges with their ground state (24 atoms, 18 k-points, further k-points of its own for the field's response): 2.1 min on 4 vCPUs (Intel Xeon Platinum 8488C).", "phono3py and FourPhonon, phonon Boltzmann transport with three-phonon scattering and randomly sampled four-phonon processes, after a fit of force constants to given forces (24 atoms, 315 three-phonon q-points): 9.4 min on 16 vCPUs (AMD EPYC).", "Together these used 9.9 vCPU-hours."]}}